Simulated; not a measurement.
{"title": "Electromigration: the electrons' wind on Si as it jumps into a vacancy of ZrSi", "method": "Plane-wave PAW DFT, at 570 eV with a Fermi–Dirac smearing of 0.1 eV and no spin–orbit coupling, in a cell of 128 sites at the cold lattice. r²SCAN relaxed this named jump's ends, from shaken starts, and its path, by a nudged elastic band of five images that also tried three routes to the side, and searched its start and top for lower electronic states. Other routes through the crystal weren't searched here. On a spline through that band, and with no further relaxation, 15 images (half of them by symmetry) gave self-consistent Hamiltonians on 4×4×4 k-points, which the program projected on s, p and d orbitals on 2×2×2. The highest energy is that of a parabola through the top three. The wind is from our own script, and not from that program. It sets each Hamiltonian into the infinite crystal, solves for the scattered waves at the Fermi level (broadened by 0.06 eV) to all orders, fills them as a current would with one relaxation time for all, and sums their work on the atom and its yielding neighbours. Between images it interpolates the Hamiltonians by a cubic, and takes more points of that wherever the force peaks. PBEsol, RPBE and LAK take the same path, scaled to each one's own volume of the crystal, and start from the same spin state. This is a jump in the bulk, whereas atoms in a thin line mostly move along its boundaries and faces. LAK's energies aren't given.", "our tests": "From cells of 64 sites to ones of 108 or 125, r²SCAN's K changed by 1 to 11% for the own atoms of Al, Cu and Mo, by 9 µΩ·cm (over half of a value near zero) for Rh's, and by 40% for Ni in NiAl. From about 100 sites to twice as many, it changed by 7% for that jump and by 4% for one of Al in CuAl2. Twice as many images changed it by 2% or less for Mn in Cu and Nb in Al3Nb, by 3 and 12 µΩ·cm (17% and nearly all, of values near zero) for Ir in IrAl and Rh in RhSi, and by 6 to 48% for Co in Cu, Rh, Ir, W and Co2Si, whose electronic state seems to switch on the way. A band of 11 images changed it by at most 5% in five crooked jumps, and twice the broadening raised Mo's by 11%. On unrelaxed jumps in PBEsol, a rough second route through the program's own linear response gave the force at the top within about 15% in Cu and Al and 35% in Mo. The single relaxation time is untested, and matters most where electrons and holes nearly cancel.", "lab check": "This method missed its lab check. Against 14 firmly measured effective charges times resistivities, nearly all in noble or simple metals, the main method had the wrong sign in 1 (sodium, whose cold cell distorted), and erred by a factor of 1.7 on average, with a wrong sign counted as tenfold. Against 14 less certain ones it had the wrong sign in 4, and the factor was 3.3. In transition metals its sign was wrong in 3 of 4. Most measurements include the direct force, and laboratories differ severalfold. We found none for Ru, Mo, Rh, Ir, W or a compound.", "host": {"formula": "ZrSi", "structure": "CrB type", "space group": "Cmcm (63)", "a, b and c in r²SCAN, Å": [3.769, 9.945, 3.76]}, "jump": {"sites": "from the Si site to another", "length, Å": 3.76, "in units of a, b and c": [0.0, 0.0, -1.0], "its path, in r²SCAN": "With its copies this jump leads only along chains. The path bends 0.9 Å off the straight line."}, "result": {"about": "K is the current's work over the whole jump, divided by the jump's length, the charge e and the current density. It's negative where the atom is pushed along the electrons' flow, towards the anode, and K over the metal's resistivity is the wind's part of this jump's effective charge Z*. The field's direct force isn't in it. An element's measured Z* combines all the jumps that carry it through the crystal, and a solute's also has the flow of vacancies around it.", "the wind's coefficient K, in µΩ·cm, for a current along the jump": {"r²SCAN": 209, "PBEsol": 192, "RPBE": 207, "LAK": 221}, "K with the Fermi level 0.05 eV lower and higher, in r²SCAN": [226, 189], "direction": "As calculated, with the current along the jump, the wind pushes it against the electrons' flow in each method, and their range is 14% of their mean. K's real sign may be the opposite, since this method often had the wrong sign against the few, uncertain measurements in transition metals.", "the size of its mean force at 10 MA/cm², in r²SCAN, eV/µm": 0.21, "the highest energy over the start, with no current, eV": {"r²SCAN": 4.7, "PBEsol": 4.77, "RPBE": 4.39}, "rates": {"about": "The common logarithm of (kT/h) exp(−E/kT), per second, for this jump once the vacancy is there, with the highest energy as E. The prefactor is assumed, so it may be a power of ten or two off. In our tests, larger cells changed such barriers by up to 7%, or by up to about 2.5 powers of ten at 105 °C.", "105 °C": {"r²SCAN": -49.7, "PBEsol": -50.7, "RPBE": -45.6}, "400 °C": {"r²SCAN": -22.0, "PBEsol": -22.6, "RPBE": -19.7}}}, "along the path, in r²SCAN": {"the atom's progress along the jump at each image, Å": [0.02, 0.2, 0.4, 0.66, 0.94, 1.25, 1.56, 1.88, 2.2, 2.51, 2.82, 3.1, 3.36, 3.56, 3.74], "energy at each image, eV": [0.0, 0.22, 0.86, 1.86, 3.04, 4.03, 4.56, 4.7, 4.56, 4.03, 3.04, 1.86, 0.86, 0.22, 0.0], "K in each stretch between images, µΩ·cm": [-135, -50, -4, 74, 357, 559, 385, 385, 559, 356, 74, -4, -50, -136], "its nearest atoms in r²SCAN, Å": {"at the start": ["1 Si at 2.42", "1 Si at 2.45", "2 Zr at 2.72", "3 Zr at 2.76", "2 Zr at 2.90"], "at the top": ["1 Si at 2.30", "2 Zr at 2.37", "2 Zr at 2.70"]}, "the whole defect's resistivity, µΩ·cm per at.%": {"by our script, with Ziman's formula, along the jump": {"at the start": 36.5, "at the middle image": 56.2}, "at the start, as a mean over directions": {"by that formula": 36.6, "by the program's own solver, in r²SCAN": 38.6}}}, "series": ["The electrons' wind on the host atoms in conductors for wiring"], "structures, in r²SCAN": {"crystal": {"primitive vectors, Å": [[0.0, 0.0, -3.7602], [-3.7694, 0.0, 0.0], [-1.8847, 4.9725, 0.0]], "atoms, Å": ["Zr -1.8847 3.5296 -0.9401", "Zr -3.7694 1.4429 -2.8202", "Si -1.8847 0.7749 -0.9401", "Si -3.7694 4.1976 -2.8202"], "supercell, in primitive vectors": [[2, 1, 2], [-2, 1, 2], [-2, -3, 2]]}, "the jump's two sites, Å": [[-1.8847, 0.7749, -0.9401], [-1.8847, 0.7749, -4.7003]], "the atom and its nearest at the start, from its first site": ["Si 0 -0.008 -0.02", "Si 0 -1.453 -1.966", "Si 0.001 -1.55 1.877", "Zr -1.88 0.668 -1.871", "Zr 1.882 0.668 -1.871", "Zr 0 2.748 0", "Zr -1.88 0.665 1.88", "Zr 1.881 0.664 1.881", "Zr 1.871 -2.218 -0.009", "Zr -1.872 -2.218 -0.008", "Si 3.756 0.008 -0.011", "Si -3.758 0.01 -0.012", "Si -0.002 0 3.759", "Si -1.878 3.424 -1.88", "Si 1.88 3.425 -1.88", "Si -1.884 3.422 1.879", "Si 1.886 3.422 1.88", "Si -3.769 -1.548 -1.878", "Si 3.771 -1.55 -1.878", "Si -3.765 -1.547 1.872", "Si 3.767 -1.548 1.871"], "the atom and its nearest at the top, from its first site": ["Si 0 0.854 -1.88", "Si -0.002 -1.447 -1.88", "Zr -2.369 0.735 -1.88", "Zr 2.368 0.732 -1.88", "Zr 0 2.796 -3.751", "Zr 0 2.796 -0.009", "Si -1.945 3.445 -1.88", "Si 1.945 3.444 -1.88", "Zr 1.922 -2.211 -3.745", "Zr 1.922 -2.211 -0.015", "Zr -1.925 -2.214 -3.746", "Zr -1.925 -2.214 -0.014", "Zr -1.91 0.661 -5.625", "Zr -1.91 0.661 1.865", "Zr 1.912 0.661 -5.627", "Zr 1.912 0.661 1.867", "Si 0 -1.435 -5.515", "Si 0 -1.435 1.755"]}, "run_times": ["r²SCAN relaxation of the perfect crystal (4 atoms): 30 s on 8 vCPUs (AMD EPYC).", "r²SCAN relaxations and nudged elastic band in the DFT code, in which at least one calculation stopped for want of memory (127 atoms): 5,529 s on 16 vCPUs (AMD EPYC).", "r²SCAN relaxations and nudged elastic band in the DFT code (127 atoms): 197 s on one H100.", "r²SCAN single points along a jump, with their models in local orbitals, in the DFT code (127 atoms): 2,432 s on 32 vCPUs (AMD EPYC).", "PBEsol stresses of the perfect crystal, for its volume, in the DFT code (4 atoms): 48 s on 8 vCPUs (AMD EPYC).", "PBEsol single points along a jump, with their models in local orbitals, in the DFT code (127 atoms): 1,701 s on 32 vCPUs (AMD EPYC).", "RPBE stresses of the perfect crystal, for its volume, in the DFT code (4 atoms): 43 s on 8 vCPUs (AMD EPYC).", "RPBE single points along a jump, with their models in local orbitals, in the DFT code (127 atoms): 3,262 s on 32 vCPUs (AMD EPYC).", "LAK stresses of the perfect crystal, for its volume, in the DFT code (4 atoms): 58 s on 8 vCPUs (Intel Xeon).", "LAK single points along a jump, with their models in local orbitals, in the DFT code (127 atoms): 4,120 s on 32 vCPUs (Intel Xeon).", "r²SCAN residual resistivity in the DFT code (127 atoms): 1,217 s on 16 vCPUs (Intel Xeon)."]}